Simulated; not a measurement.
{"formula": "Rb2TcCl5F", "space_group": "I4mm", "property": "electric field gradients and quadrupole couplings", "method": {"name": "r²SCAN+rVV10", "program": "dft", "known_error": "In our tests on 74 crystals, none a known magnet or with a U, 83 quadrupole couplings lay typically 10% from the measured ones, but small ones can be far off, and in four salts with nearly degenerate d orbitals Fe's Mössbauer splittings were mostly 1.6 to 3 times too large."}, "notes": ["The gradients are for atoms at rest. Vzz is the tensor's principal value of largest size. A coupling is the size of eQVzz/h, for the isotope's tabulated quadrupole moment Q (Stone, IAEA, INDC(NDS)-0833, 2021). A site's number counts its element's sites in the structure's order.", "The gradients are those of the magnetic state, whose order, uneven filling of the orbitals or slight distortion can give a site a gradient or an asymmetry that the structure's symmetry forbids. Where it makes a site's atoms differ, the largest is given. An NQR line leaves out the hyperfine field of that order, which would split it.", "The remaining notes are on the crystal's structure and ground state.", "Without a U, the gap in r²SCAN+rVV10 of a compound with moments on an open d shell can be several times too narrow.", "r²SCAN+rVV10 can choose the wrong magnetic order, or give one to a crystal that really has none."], "values": {"sites": {"Rb": {"Vzz_1e21_V_per_m2": 1.43, "asymmetry": 0.03, "isotope": "87Rb", "quadrupole_coupling_size_MHz": 4.62, "highest_NQR_line_MHz": 2.31}, "Tc": {"Vzz_1e21_V_per_m2": -4.6, "asymmetry": 0.0, "isotope": "99Tc", "quadrupole_coupling_size_MHz": 14.4, "highest_NQR_line_MHz": 2.39}, "Cl1": {"Vzz_1e21_V_per_m2": 13.0, "asymmetry": 0.0, "Vzz_axis": "along c (towards a neighbouring Tc)", "isotope": "35Cl", "quadrupole_coupling_size_MHz": 25.7, "highest_NQR_line_MHz": 12.9}, "Cl2": {"Vzz_1e21_V_per_m2": 13.8, "asymmetry": 0.0, "Vzz_axis": "at right angles to c (towards a neighbouring Tc)", "isotope": "35Cl", "quadrupole_coupling_size_MHz": 27.2, "highest_NQR_line_MHz": 13.6}, "F": {"Vzz_1e21_V_per_m2": 10.8, "asymmetry": 0.0}}}, "structure": {"cell": {"a": 6.923, "c": 9.687}, "sites": [["Rb", "4b", 0, 0.5, 0], ["Tc", "2a", 0, 0, 0.2499], ["Cl", "2a", 0, 0, 0.0073], ["Cl", "8c", 0.2413, 0.2413, 0.2511], ["F", "2a", 0, 0, 0.4499]], "relaxed_in": "r²SCAN+rVV10", "starting_structure": "a calculated one from the Alexandria database"}, "ground_state": {"method": "r²SCAN+rVV10", "program": "dft", "energy_above_hull_meV_per_atom": 26, "magnetic_order": "antiferromagnetic"}, "notes_on_the_results": {"notes": ["By Löwdin's projections, Cl1's p orbital along the axis of Vzz holds 1.67 electrons, and the two across it 1.92 each on average; Cl2's p orbital along the axis of Vzz holds 1.66 electrons, and the two across it 1.92 each on average. These counts move charge from anions to cations, so they compare only between sites with like neighbours, and to about 0.03 electron. In our tests such counts followed large changes of a gradient, but not always those of about 10%."]}, "run_times": {"this_property": ["r²SCAN+rVV10 single point with electric field gradients (18 atoms, 96 k-points, spin-polarised): 49 s on 16 vCPUs (Intel Xeon).", "r²SCAN+rVV10 single point (18 atoms, 96 k-points, spin-polarised): 80 s on 16 vCPUs (Intel Xeon).", "Together these used 34 vCPU-minutes."]}}